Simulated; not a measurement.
{"what": "Decomposition of CH2CHI in the gas", "formula": "C2H3I", "about": "The first step by which one uncharged molecule falls into two, in the gas, which competes with atomic layer deposition. Routes of several steps, chains of radicals, reactions between molecules and those on surfaces weren't searched, and any of them can be far faster. The molecule is a precursor, a co-reactant or a possible by-product of a cycle that deposits a conductor, and may never have been made. Formulas show which atoms are joined, and no multiple bonds.", "method": {"program": "The DFT code, in Gaussian basis sets, with all electrons and scalar relativity (X2C), but for the values that are marked as in plane waves.", "search": "The learned potential OrbMol-v2 searched each species' shapes, conformers and spins. It also ranked the breaking of every bond outside a ring, and the usual eliminations, in which an atom or group moves through a ring of up to six to another that then leaves. It sought the saddles of up to six with low products. DFT followed the loss of each ligand from a metal, and what the potential found likeliest of the rest. Retro-ene steps, those that break two bonds of a ring, and most within one alkyl group weren't searched.", "structures": "The lowest few forms of each low spin, and the saddles, were relaxed in PBE0-D3(BJ), which also gave the harmonic vibrations. That used x2c-TZVPPall on C and H, and the energies' basis on other atoms.", "energies": "Single points on those structures, each with a search for lower electronic states, in x2c-TZVPPall (quadruple zeta from K on) with added diffuse functions, and with no counterpoise correction. Open shells are unrestricted, and so is a singlet where that lowers it. Each species has the spin that is lowest in ωB97M-V, which is the main method, and a saddle has the molecule's. ωB97M(2) is a double hybrid, which can fail badly for a partly filled d shell.", "CCSD(T)": "On restricted Hartree–Fock orbitals, in x2c-TZVPPall, plus MP2's change on going to x2c-QZVPPall with added diffuse functions. Hf to Hg instead have cc-pwCVTZ-PP and cc-pwCVQZ-PP, with core potentials. The valence is correlated, with any shells just under it. It isn't extrapolated to a complete basis.", "plane_waves": "Four functionals that are used on metals' surfaces are shown for comparison, and enter no rate. They are PAW single points on the same structures and spins, with 10 Å or more between periodic images, and cutoffs centred on 510 or 570 eV. RPBE has no dispersion, and optB88-vdW is close kin to rev-vdW-DF2, so their agreement shows little.", "thermal_terms": "An ideal gas of rigid rotors with unscaled harmonic vibrations, in one conformer. The entropy of modes under about 100 cm⁻¹ is damped by Grimme's formula. All the methods share these terms, and the spin–orbit shift.", "charges_and_bond_orders": "Intrinsic charges come from the DFT code's own form of intrinsic atomic orbitals, and bond orders are Wiberg–Mayer indices in similar orbitals.", "rates": "A channel with a saddle has transition-state theory's rate, with no tunnelling. One without is a rough ceiling, as no path was calculated: the equilibrium constant, times the rate at which its products would rejoin at every collision of hard spheres 5 Å across. That ceiling and kT/h cap every channel. A barrier to rejoining, a change of spin or the need to line up can make the real rate lower by powers of ten. Each is then slowed to 100 Pa of N2 by Lindemann and Hinshelwood's formula, with strong collisions and harmonic states. They're forward rates alone, and an error of 10 kJ/mol changes one 8-fold at 300 °C. The shared entropies' error can be tenfold too, and isn't in the spread."}, "check_against_measurements": "On 36 measured main-group bond enthalpies (nearly all to H, halogens or alkyls, and none of them to Ga or In), ωB97M-V is off by a mean of 10 kJ/mol (3.1%), and passes the marks that were set beforehand. A check on 9 measured activation energies (of β-hydride elimination from alkyls of B, Al and Ga, and of the decay of SiH4, Si2H6 and GeH4) missed its marks, as only 5 gave a saddle in PBE0. With ωB97M-V added for such saddles, 9 of the same cases give one, and ωB97M-V is off by a mean of 10 kJ/mol (6.3%), and most on Si2H6, whose saddle lies under its products. Its changes between like molecules are 83% off, and too few are clear for a verdict. Against 5 measured rates of silanes' and aluminium alkyls' eliminations at high pressure, the rates were off by a mean factor of 18.1 in ωB97M-V, 19.8 in PBE0-D3(BJ) and 86.0 in r²SCAN-D4. As free-energy barriers, in ωB97M-V, 8 differences between them of over 0.2 eV (0.68 on average) were 29% off, and 100% had the right sign. So ωB97M-V missed our pass mark (tenfold, with differences under 50% off and 85% right in sign). No transition metal's rate was checked, nor the slowing at low pressure.", "searched": {"starts_of_the_molecule": 24, "channels_ranked_by_the_learned_potential": 5, "saddles_sought": 1, "saddles_that_it_found": 1}, "doubts": ["A molecule with a ring or a multiple bond often falls apart fastest by a shift of hydrogen, a retro-ene step or its ring's opening, which the total lacks.", "Some of these results are doubtful; see the notes after them."], "channels": [{"reaction": "CH2CHI → CH2CH + I", "how": "a covalent bond breaks", "products_less_the_molecule": {"enthalpy_at_298_K_kJ_per_mol": {"ωB97M-V": 259.7, "PBE0-D3(BJ)": 265.7, "r²SCAN-D4": 252.3, "ωB97M(2)": 271.4, "CCSD(T)": 267.4}, "agreement": "They agree on its sign, and span 19 kJ/mol, or 7% of ωB97M-V's.", "the_same_in_plane_waves": {"rev-vdW-DF2": 271.6, "r²SCAN+rVV10": 254.4, "optB88-vdW": 265.3, "RPBE": 244.4}, "spin–orbit_shift_within_those_kJ_per_mol (self-consistent two-component PBE0's)": -31.3, "PBE0-D3(BJ)_entropy_at_298_K_and_1_bar_J_per_mol_K": 131}, "ceiling_on_the_forward_rate_at_300_°C": {"log10_per_s_in_100_Pa_of_N2": {"ωB97M-V": -9.7, "PBE0-D3(BJ)": -10.2, "r²SCAN-D4": -9.1, "ωB97M(2)": -10.6, "CCSD(T)": -10.3}, "in_ωB97M-V": {"at_high_pressure": {"log10_per_s": -6.9, "Arrhenius_energy_kJ_per_mol": 259, "log10_of_the_prefactor_per_s": 16.7}, "log10_of_the_share_of_10_Pa_of_this_reactant_that_this_step_alone_would_split_at_equilibrium": -6.4}}}, {"reaction": "CH2CHI → C2H2 + HI", "how": "H moves from C to I through a ring of 4 atoms, and the bond between that I and C breaks", "products_less_the_molecule": {"enthalpy_at_298_K_kJ_per_mol": {"ωB97M-V": 129.4, "PBE0-D3(BJ)": 152.1, "r²SCAN-D4": 144.2, "ωB97M(2)": 127.0, "CCSD(T)": 125.6}, "agreement": "They agree on its sign, and span 27 kJ/mol, or 20% of ωB97M-V's.", "the_same_in_plane_waves": {"rev-vdW-DF2": 139.4, "r²SCAN+rVV10": 146.9, "optB88-vdW": 137.6, "RPBE": 125.7}, "spin–orbit_shift_within_those_kJ_per_mol (self-consistent two-component PBE0's)": 0.2, "PBE0-D3(BJ)_entropy_at_298_K_and_1_bar_J_per_mol_K": 123}, "saddle": {"notes": "It's the lowest of 16 tries with the learned potential, refined in PBE0-D3(BJ). It was followed downhill to both sides in PBE0-D3(BJ).", "over_the_molecule": {"enthalpy_at_298_K_kJ_per_mol": {"ωB97M-V": 264.3, "PBE0-D3(BJ)": 257.8, "r²SCAN-D4": 235.2, "ωB97M(2)": 279.1}, "agreement": "They agree on its sign, and span 44 kJ/mol, or 17% of ωB97M-V's.", "the_same_in_plane_waves": {"rev-vdW-DF2": 236.2, "r²SCAN+rVV10": 236.2, "optB88-vdW": 232.1, "RPBE": 225.6}, "spin–orbit_shift_within_those_kJ_per_mol (self-consistent two-component PBE0's)": -23.1, "PBE0-D3(BJ)_entropy_at_298_K_and_1_bar_J_per_mol_K": 23}, "in_PBE0-D3(BJ)": {"imaginary_wavenumber_cm⁻¹": 437, "breaking": [{"bond": "C–H", "length_Å": 1.11, "PBE0_order": 0.82}, {"bond": "C–I", "length_Å": 3.617, "PBE0_order": 0.23}], "forming": [{"bond": "I–H", "length_Å": 2.662, "PBE0_order": 0.08}], "atoms_Å": "C 0.000 0.000 0.000; H 0.750 -0.813 -0.090; H -1.032 -0.294 0.172; C 0.410 1.211 -0.106; H 1.204 1.920 -0.254; I 3.380 -0.814 -0.504"}}, "forward_rate_at_300_°C": {"log10_per_s_in_100_Pa_of_N2": {"ωB97M-V": -10.4, "PBE0-D3(BJ)": -9.9, "r²SCAN-D4": -8.0, "ωB97M(2)": -11.6}, "in_ωB97M-V": {"at_high_pressure": {"log10_per_s": -9.9, "Arrhenius_energy_kJ_per_mol": 268, "log10_of_the_prefactor_per_s": 14.6}, "log10_of_the_share_of_10_Pa_of_this_reactant_that_this_step_alone_would_split_at_equilibrium": -0.7}}}], "these_channels_together": {"conditions": "10 Pa of the vapour in 100 Pa of N2. In ωB97M-V at 300 °C the fastest is CH2CHI → CH2CH + I, which has only a ceiling. It's for single molecules, with no oligomer counted.", "fastest_of_them_at_300_°C": {"ωB97M-V": "CH2CHI → CH2CH + I", "PBE0-D3(BJ)": "CH2CHI → C2H2 + HI", "r²SCAN-D4": "CH2CHI → C2H2 + HI", "ωB97M(2)": "CH2CHI → CH2CH + I"}, "log10_of_the_ceiling_on_the_forward_rate_per_s": {"100 °C": {"ωB97M-V": -21.9, "PBE0-D3(BJ)": -22.1, "r²SCAN-D4": -19.3, "ωB97M(2)": -23.4}, "200 °C": {"ωB97M-V": -14.4, "PBE0-D3(BJ)": -14.6, "r²SCAN-D4": -12.4, "ωB97M(2)": -15.6}, "300 °C": {"ωB97M-V": -9.6, "PBE0-D3(BJ)": -9.7, "r²SCAN-D4": -8.0, "ωB97M(2)": -10.6}, "400 °C": {"ωB97M-V": -6.3, "PBE0-D3(BJ)": -6.3, "r²SCAN-D4": -5.0, "ωB97M(2)": -7.1}}, "spread_across_methods_in_powers_of_ten": {"100 °C": 4.1, "200 °C": 3.2, "300 °C": 2.6, "400 °C": 2.1}, "°C_at_which_the_ceiling_on_the_forward_rate_reaches_0.01_per_s": {"ωB97M-V": 600, "PBE0-D3(BJ)": 600, "r²SCAN-D4": 540, "ωB97M(2)": 640}, "°C_at_which_CH2CHI → CH2CH + I_alone_would_split_1%_of_10_Pa_of_its_reactant_at_equilibrium": {"ωB97M-V": 635, "PBE0-D3(BJ)": 655, "r²SCAN-D4": 610, "ωB97M(2)": 675, "CCSD(T)": 660}}, "species": [{"species": "CH2CHI", "spin_in_ωB97M-V": "singlet", "in_PBE0-D3(BJ)": {"bond_lengths_Å": {"C–H": [1.08], "C–C": [1.32], "C–I": [2.08]}, "dipole_moment_D": 1.32, "highest_filled_level_eV": -7.1, "orbital_gap_eV": 6.37, "zero_point_energy_kJ_per_mol": 109.7, "entropy_at_298_K_J_per_mol_K": 283, "atoms_Å": "C 0.000 0.000 0.000; H 0.149 -1.071 0.044; H -1.013 0.374 0.106; C 0.993 0.851 -0.176; H 0.858 1.924 -0.223; I 2.978 0.278 -0.395"}}, {"species": "CH2CH", "spin_in_ωB97M-V": "doublet", "in_PBE0-D3(BJ)": {"bond_lengths_Å": {"C–H": [1.08, 1.09], "C–C": [1.3]}, "atoms_Å": "C 0.000 0.000 0.000; H -0.295 -0.406 0.955; C 0.693 -0.365 -1.039; H 0.829 0.285 -1.900; H 1.172 -1.344 -1.094"}}, {"species": "I", "spin_in_ωB97M-V": "doublet"}, {"species": "C2H2", "spin_in_ωB97M-V": "singlet", "in_PBE0-D3(BJ)": {"bond_lengths_Å": {"C–H": [1.06], "C–C": [1.2]}, "atoms_Å": "C 0.000 0.000 0.000; H 0.705 0.551 0.575; C -0.793 -0.620 -0.647; H -1.498 -1.171 -1.223"}}, {"species": "HI", "spin_in_ωB97M-V": "singlet", "in_PBE0-D3(BJ)": {"bond_lengths_Å": {"I–H": [1.61]}, "atoms_Å": "I 0.000 0.000 0.000; H -0.217 1.448 -0.671"}}], "relaxed_again_in_plane_waves": {"method": "From the same search, relaxed in rev-vdW-DF2 with the spin held, and with vibrations by finite differences. Its entropy is harmonic, at 1 bar, with softer modes raised to 50 cm⁻¹.", "species": [{"species": "CH2CHI", "in_rev-vdW-DF2": {"spin": "singlet", "entropy_at_298_K_J_per_mol_K": 284, "wavenumbers_cm⁻¹_(imaginary_as_negative)": "303 527 540 892 940 972 1220 1364 1595 3047 3109 3139"}}]}, "notes_on_the_results": {"doubts": ["CCSD(T)'s barrier of CH2CHI → C2H2 + HI isn't given, as its restricted orbitals can't hold opposed spins.", "In ωB97M-V, the saddle of CH2CHI → C2H2 + HI is a mixture of spins (⟨S²⟩ is 0.96, against 0.00 for a pure singlet), and its energy isn't corrected for that.", "CCSD(T) is unsure for the saddle of CH2CHI → C2H2 + HI, whose T1 diagnostic is 0.105.", "The DFT code warned of the saddle of CH2CHI → C2H2 + HI in CCSD(T) (failed full ci check), so that method's value is less sure."]}, "run_times": ["search over shapes, conformers and spins, with the learned potential OrbMol-v2, 4 runs (2 to 6 atoms): 10 to 28 s each on 4 vCPUs (AMD EPYC, Intel Xeon).", "rev-vdW-DF2 relaxations and vibrations in plane waves, in the DFT code (6 atoms): 424 s on 8 vCPUs (AMD EPYC).", "single points in four functionals in plane waves, in the DFT code, 8 runs (1 to 6 atoms): 49 to 404 s each on 8 vCPUs (AMD EPYC).", "PBE0-D3(BJ) relaxations and vibrations, in the DFT code, 5 runs (1 to 6 atoms): 8 to 76 s each on 4 vCPUs (AMD EPYC).", "single points in four functionals, with PBE0's charges and bond orders, in the DFT code, 6 runs (1 to 6 atoms): 8 to 124 s each on 4 vCPUs (AMD EPYC).", "survey of the ways to fall apart, with the learned potential OrbMol-v2 (6 atoms): 24 s on 4 vCPUs (Intel Xeon).", "PBE0 single points without and with spin–orbit coupling, in the DFT code, 6 runs (1 to 6 atoms): 4 to 59 s each on 4 vCPUs (AMD EPYC).", "CCSD(T) in a triple-zeta basis, and MP2 in a quadruple-zeta one, in the DFT code, 2 runs (6 atoms): 9 to 32 s each on 8 vCPUs (AMD EPYC).", "CCSD(T) in a triple-zeta basis, and MP2 in a quadruple-zeta one, in the DFT code, 4 runs (1 to 5 atoms): 5 to 9 s each on 4 vCPUs (AMD EPYC).", "search for a saddle point, with the learned potential OrbMol-v2 (6 atoms): 78 s on 4 vCPUs (AMD EPYC).", "PBE0-D3(BJ) saddle search and vibrations, in the DFT code (6 atoms): 487 s on 4 vCPUs (AMD EPYC)."]}